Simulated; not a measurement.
{"formula": "Sr3Cu3(PO4)4", "space_group": "P2_1/c", "property": "core-level binding energy in X-ray photoemission", "of": {"line": "Sr 3d5/2"}, "method": {"name": "HSE06 without the valence electrons' spin–orbit coupling, with a core electron taken out of one atom in a supercell of 104 atoms, and the valence electrons relaxed (ΔSCF)", "program": "dft", "known_error": "In our tests without moments, this calculation in HSE06 put 15 measured lines of elements past Ti too low by 0.4 to 2.8 eV, so only differences between one element's crystals should be set against measurements."}, "notes": ["The spins were started in the crystal's ferrimagnetic order.", "Counted from the valence band's top, an energy tells as much of that top as of the atom's charge, and a spectrum that is counted from the Fermi level would lie higher.", "The sites of Sr are numbered as the structure lists them, and a value without a site is the mean over its atoms.", "The energies are the calculation's own, with no measured line to set their scale. In the supercell, the DFT code's search for a lower state of the electrons was off. Satellites, vibrations and surfaces are left out.", "The remaining notes are on the crystal's structure and ground state.", "r²SCAN can choose the wrong magnetic order, or give one to a crystal that really has none."], "caution": "The crystal's structure or ground state is in some doubt; see the notes after the results.", "values": {"binding_energy_from_the_valence_band_top_eV": 129.86, "binding_energy_from_the_valence_band_top_by_site_eV": {"Sr1": 129.61, "Sr2": 129.98}, "counted_from": "the valence band's top"}, "structure": {"cell": {"a": 9.23, "b": 4.936, "c": 17.338, "beta": 119.78}, "sites": [["Sr", "2a", 0, 0, 0], ["Sr", "4e", 0.3067, 0.034, 0.2638], ["Cu", "2d", 0.5, 0, 0.5], ["Cu", "4e", 0.2061, 0.5349, 0.3789], ["P", "4e", 0.0333, 0.5234, 0.1637], ["P", "4e", 0.4387, 0.5115, 0.5871], ["O", "4e", 0.0213, 0.6698, 0.6439], ["O", "4e", 0.0935, 0.1322, 0.6094], ["O", "4e", 0.1364, 0.5752, 0.85], ["O", "4e", 0.1749, 0.0165, 0.7625], ["O", "4e", 0.2697, 0.5674, 0.5036], ["O", "4e", 0.4256, 0.1904, 0.9191], ["O", "4e", 0.4358, 0.5888, 0.6709], ["O", "4e", 0.4928, 0.212, 0.5922]], "relaxed_in": "r²SCAN", "starting_structure": "a calculated one from the Materials Project"}, "ground_state": {"method": "r²SCAN", "program": "dft", "energy_above_hull_meV_per_atom": 6, "magnetic_order": "ferrimagnetic", "kind_of_order_is_decided_in_this_method": false}, "notes_on_the_results": {"notes": ["The same calculation in plain r²SCAN gives a mean of 132.51 eV. Part of that difference is the core's own, and alike in all of the element's crystals.", "The hole leaves the supercell charged. The DFT code adds 0.52 eV for its periodic images, with the electrons' permittivity of 3.0 to 3.6 that it gives in PBEsol+U.", "The remaining notes are on the crystal's structure and ground state.", "The magnetic order is undecided, since the lowest states are too close to rank with confidence.", "Without a U, the gap in r²SCAN of a compound with moments on an open d shell can be several times too narrow."]}, "run_times": {"this_property": ["HSE06 single point (52 atoms, 18 k-points, spin-polarised): 2.5 min on 16 vCPUs (AMD EPYC).", "PBEsol+U DFPT permittivity and Born charges with their ground state (52 atoms, 30 k-points, further k-points of its own for the field's response, spin-polarised): 4.0 min on 16 vCPUs (AMD EPYC).", "pydefect, image-charge correction: 2 s on 4 vCPUs (AMD EPYC).", "HSE06 ΔSCF core-level binding energy from a ground state and a core-hole run, 2 runs (104 atoms, 9 k-points, spin-polarised): 1.8 to 3.2 h each on 32 vCPUs (Intel Xeon).", "r²SCAN single point (52 atoms, 18 k-points, spin-polarised): 16 s on 16 vCPUs (AMD EPYC).", "r²SCAN ΔSCF core-level binding energy from a ground state and a core-hole run, 2 runs (104 atoms, 9 k-points, spin-polarised): 5.7 to 12 min each on 16 vCPUs (Intel Xeon).", "Together these used 169 vCPU-hours."]}}